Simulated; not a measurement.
{"formula": "TaRu3", "space_group": "P-6m2", "property": "surface energy and work function", "of": {"face": "(0 0 0 1)", "terminations": ["Ta, with Ru at 2.37 Å beneath it as cut", "Ru, with Ru at 2.08 Å and Ru at 4.17 Å beneath it as cut"]}, "method": {"name": "r²SCAN on a slab", "program": "dft", "known_error": "In our r²SCAN tests, work functions were 0.2 eV too low on average and up to 0.7 (37 faces of 16 crystals), and five elements' mean surface energies within 21% of measurement; compounds' are untested."}, "notes": ["The surface stress is rough: in our test on one face of a metal, it went from 0.8 to 1.9 N/m with the mesh and the thickness.", "The cut breaks 45.7 Ta–Ru (2.85 Å) bonds per nm², for the two new faces together.", "The slab's two sides differ, so its energy and stress are their means, and any pair of numbers is in the order of the terminations.", "The slab is bare and stoichiometric. A learned potential (PET-OMat) chose its cut and starting positions, from which r²SCAN relaxed it, with its middle held. A reconstruction may have been missed, and no other thickness was tried.", "The values leave out spin–orbit coupling."], "caution": "The crystal's structure or ground state is in some doubt; see the notes after the results.", "values": {"mean_surface_energy_J_per_m2": 2.9, "work_function_eV": [5.27, 5.03], "mean_tensile_surface_stress_averaged_over_directions_N_per_m": 3.1, "outer_atoms_move_out_from_slab_middle_A": [{"Ta": -0.02}, {"Ru": -0.07}]}, "structure": {"cell": {"a": 2.754, "c": 8.909}, "sites": [["Ta", "1a", 0, 0, 0], ["Ru", "1b", 0, 0, 0.5], ["Ru", "2h", "1/3", "2/3", 0.2661]], "relaxed_in": "r²SCAN", "starting_structure": "an ordered model of a disordered alloy, made by putting other elements into a structure from the Materials Project or the Crystallography Open Database and relaxing it with the learned potential PET-OMat", "slab": {"atoms": 8, "thickness_A": 17.8, "surface_cell": {"a": 2.75, "b": 2.75, "gamma": 120.0}}}, "ground_state": {"method": "r²SCAN", "program": "dft", "energy_above_hull_meV_per_atom": 311, "magnetic_order": "none"}, "notes_on_the_results": {"notes": ["Another cut of this face gives 2.56 J/m², as the mean of its two sides.", "The remaining notes are on the crystal's structure and ground state.", "Another structure of this formula, one from the Materials Project in space group Pm-3m, lies 246 meV per atom below the crystal."]}, "run_times": {"this_property": ["The learned potential PET-OMat, first guess at the structure, which DFT may not use (4 atoms): 7 s on 4 vCPUs (Intel Xeon).", "The learned potential PET-OMat, screening and relaxations of candidate slabs, 3 runs (at most 112 atoms): from 38 s (1 face) to 2.9 min (13 faces) on 16 vCPUs, summing to 4.5 min.", "r²SCAN relaxation in a fixed cell, 2 runs (8 atoms, 196 k-points, cell with vacuum, 4 steps): 11 to 17 s each on 4 vCPUs (AMD EPYC).", "r²SCAN relaxation in a fixed cell, 3 runs (28 atoms, cell with vacuum): from 35 s (70 k-points, 5 steps) to 2.3 min (56 k-points, 7 steps) on 16 vCPUs (AMD EPYC), summing to 4.8 min.", "r²SCAN single point, 5 runs: from 12 s (4 atoms, 3,200 k-points) to 75 s (4 atoms, 3,480 k-points) on 4 vCPUs, summing to 3.1 min.", "r²SCAN single point, 3 runs (28 atoms, cell with vacuum): from 53 s (140 k-points) to 2.0 min (120 k-points) on 16 vCPUs (AMD EPYC), summing to 4.7 min.", "Together these used 4.0 vCPU-hours.", "These runs were for 5 cuts of its faces together."]}}